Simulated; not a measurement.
{"formula": "PtSi", "space_group": "Pnma", "property": "dilute substitutional solute", "of": {"solute": "As"}, "method": {"name": "r²SCAN supercell, relaxed in a fixed cell and corrected for its strain", "program": "dft", "known_error": "In pure non-magnetic metals, plain r²SCAN missed 22 measured heats of solution by 0.13 eV on average and up to 0.5, 32 changes of volume by 0.6 Å³ and up to 3.8, with transition metals' the worst, and 18 bindings with a vacancy by 0.07 eV and up to 0.2, and all three heats at saturation were 0.3 to 0.7 eV too high; no compound was checked."}, "notes": ["One atom of As took the place of one of Si or Pt in a supercell of 64 atoms that repeats every 10.9 Å, and the atoms were relaxed in the fixed cell. Each of two unlike sites was calculated.", "No site between the atoms was calculated. Each relaxation kept its starting symmetry, so a lower form with less would have been missed. Zero-point motion and the entropy of vibrations are left out.", "The values leave out spin–orbit coupling."], "values": {"replaces": "Si", "heat_of_solution_from_its_element_eV": 0.85, "chemical_potential_of_the_replaced_atom_for_that_heat_from_its_element_eV": -0.44, "heat_of_solution_at_saturation_eV": 1.26, "change_of_volume_Å3_per_solute_atom": 4.3}, "structure": {"cell": {"a": 5.616, "b": 3.61, "c": 5.95}, "sites": [["Pt", "4c", 0.0069, 0.25, 0.1938], ["Si", "4c", 0.3223, 0.25, 0.9176]], "relaxed_in": "r²SCAN", "starting_structure": "a measured one from the Crystallography Open Database"}, "ground_state": {"method": "r²SCAN", "program": "dft", "energy_above_hull_meV_per_atom": 0, "magnetic_order": "none"}, "notes_on_the_results": {"notes": ["Its heat of solution on Si is 0.85 eV, counted from black As (space group Cmce, not its usual form). That is for the growth of the host that favours the solute most, with a chemical potential, counted from the element at 0 K, of −0.44 eV for Si, in equilibrium with solid Pt₆Si₅ from the Materials Project. It would be 2.33 eV on Pt, in the growth that favours each. At saturation the heat on Si is 1.26 eV, with chemical potentials, counted from the elements at 0 K, of −0.42 eV for As and −0.44 eV for Si, in equilibrium with solid Pt₆Si₅ from the Materials Project and solid PtAs₂ from the Materials Project. The higher that is, the less dissolves.", "Relaxing moves the nearest atoms: 6 Pt by 0.08 Å outwards on average; 2 Si by 0.05 Å outwards on average. By the cell's stress and the host's bulk modulus, each atom of As would swell the crystal by 4.3 Å³, or 29% of a mean atom's volume. No moment was put on the solute."]}, "run_times": {"this_property": ["Choice of a supercell: 3 s on 16 vCPUs (Intel Xeon).", "r²SCAN single point, 3 runs (8 atoms, 1,152 k-points): 19 to 21 s each on 4 vCPUs (AMD EPYC), summing to 59 s.", "r²SCAN single point, 4 runs (64 atoms): from 70 s (16 k-points, spin-polarised) to 2.8 min (144 k-points) on 16 vCPUs (AMD EPYC), summing to 7.8 min.", "r²SCAN relaxation in a fixed cell, 4 runs (64 atoms, 16 k-points): from 35 s (4 steps) to 61 s (6 steps) on 16 vCPUs (AMD EPYC), summing to 3.3 min.", "Together these used 3.0 vCPU-hours.", "Its runs, timed or not, include those on the perfect crystal, but not any shared ones behind its elements' energies and its competing phases."]}}